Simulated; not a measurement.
{"formula": "ZnBeSe2", "space_group": "P-4m2", "property": "Bader charges", "method": {"name": "r²SCAN, with Bader's analysis of the density", "program": "our DFT code", "known_error": "In our tests on over 100 crystals, our DFT code's and VASP's mean charges of an element differed by 0.01 e in the median, and by about 0.3 e at most, in perchlorates, where our DFT code's match a calculation with all the electrons."}, "notes": ["A Bader charge is not an oxidation state: in a salt it's usually smaller, and in an alloy it also counts how the atoms share the space.", "Our own script averages the atoms' charges, and gives any maximum of the density on a bond between two like atoms of a non-metal or metalloid to those atoms.", "The remaining notes are on the crystal's structure and ground state.", "The gap in r²SCAN is typically 20 to 30% too narrow, by our tests."], "structure": {"cell": {"a": 3.812, "c": 5.469}, "sites": [["Zn", "1a", 0, 0, 0], ["Be", "1c", 0.5, 0.5, 0.5], ["Se", "2g", 0, 0.5, 0.275]], "relaxed_in": "r²SCAN", "starting_structure": "a calculated one from the Open Quantum Materials Database"}, "values": {"mean_charges_e": {"Zn": 0.82, "Be": 1.64, "Se": -1.23}, "mean_basin_volumes_Å3": {"Zn": 14.1, "Be": 2.5, "Se": 31.4}}, "ground_state": {"method": "r²SCAN", "program": "our DFT code", "energy_above_hull_meV_per_atom": 27, "magnetic_order": "none"}, "run_times": {"this_property": ["Our DFT code, r²SCAN single point with Bader charges (4 atoms, 490 k-points): 6 s on 4 vCPUs (AMD EPYC)."]}}